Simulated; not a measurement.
{"formula": "Ca2B6O11", "space_group": "P2_1/c", "property": "vacancy", "of": {"defect": "Ca vacancy", "site": ["Ca", "4e", 0.0251, 0.0085, 0.2814], "charge": 0}, "method": {"name": "r²SCAN supercell, relaxed in a fixed cell", "program": "dft", "known_error": "In 25 pure metals the vacancy's energy was 0.3 eV from the measured one on average and up to 1.1 eV off, and five vacancies other than O's in compounds with a gap were 0.2 to 1.1 eV too low; no alloy or metallic compound was checked, and of magnetic compounds only two oxides, whose O vacancies were 0.3 and 0.9 eV too high."}, "notes": ["It is in a supercell of 76 atoms that repeats every 8.6 Å.", "In the compound the chemical potential of Ca is at most its element's, and wherever it is lower, the vacancy costs less by as much.", "Only the neutral defect was calculated, though in a crystal with a gap a charged one may cost less.", "An element's sites are numbered in the order in which the structure lists them.", "The remaining notes are on the crystal's structure and ground state.", "The gap in r²SCAN is typically 20 to 30% too narrow, by our tests."], "caution": "Some of these results are doubtful; see the notes after them.", "values": {"formation_energy_with_its_atom_put_in_its_element_eV": 10.88, "the_same_with_no_atom_moved_eV": 11.69, "element_as": "fcc Ca (space group Fm-3m)", "change_of_net_moment_muB": 2.0}, "structure": {"cell": {"a": 8.568, "b": 10.724, "c": 8.631, "beta": 111.31}, "sites": [["Ca", "4e", 0.0251, 0.0085, 0.2814], ["Ca", "4e", 0.4157, 0.1615, 0.6406], ["B", "4e", 0.0092, 0.2495, 0.9881], ["B", "4e", 0.196, 0.237, 0.3073], ["B", "4e", 0.24, 0.6157, 0.6212], ["B", "4e", 0.2852, 0.6554, 0.1006], ["B", "4e", 0.287, 0.0635, 0.9599], ["B", "4e", 0.4163, 0.08, 0.267], ["O", "4e", 0.0709, 0.1988, 0.1543], ["O", "4e", 0.0803, 0.6527, 0.6261], ["O", "4e", 0.1142, 0.6351, 0.0287], ["O", "4e", 0.1437, 0.195, 0.4448], ["O", "4e", 0.2199, 0.5506, 0.463], ["O", "4e", 0.2239, 0.1241, 0.8075], ["O", "4e", 0.326, 0.5352, 0.7647], ["O", "4e", 0.3458, 0.7264, 0.6376], ["O", "4e", 0.362, 0.1803, 0.3462], ["O", "4e", 0.3983, 0.5582, 0.1378], ["O", "4e", 0.3997, 0.1189, 0.0959]], "relaxed_in": "r²SCAN", "starting_structure": "a calculated one from the Materials Project"}, "ground_state": {"method": "r²SCAN", "program": "dft", "energy_above_hull_meV_per_atom": 0, "magnetic_order": "none"}, "notes_on_the_results": {"notes": ["Of the sites that DFT relaxed, the cheapest is Ca1.", "Relaxing moves the nearest atoms: 8 O by between 0.03 Å inwards and 0.18 Å outwards.", "The crystal's gap in r²SCAN is 6.31 eV, and the vacancy leaves 2.0 empty states about 0.2 eV above the valence band.", "Many real oxides, nitrides and halides trap a hole on one or two anions beside a cation's vacancy, and a functional without exact exchange tends to spread it. So such a vacancy's empty levels may lie much deeper in the gap, and nothing here shows that it is a shallow acceptor.", "A learned potential (PET-OMat) gave DFT its first guesses, and found no other low minimum by pushing the atoms around this vacancy. Eight further starting structures for DFT had a new bond between two of the vacancy's anions. Those gave no clearly lower form. Also relaxed: Ca2 from its first guess, 0.13 eV higher (its largest move is O's 0.24 Å); Ca2 from a starting structure with bonded anions, 0.73 eV higher (its largest move is O's 0.88 Å and its shortest new contact is O–O at 1.49 Å); Ca1 from a starting structure with bonded anions, 1.08 eV higher (its largest move is O's 1.76 Å and its shortest new contact is O–O at 1.44 Å); Ca2 from a starting structure with bonded anions, 1.23 eV higher; Ca1 from a starting structure with bonded anions, 1.36 eV higher; Ca2 from a starting structure with bonded anions, 1.57 eV higher."]}, "run_times": {"this_property": ["The learned potential PET-OMat, relaxations of a supercell with a vacancy (75 atoms, 2 defect positions): 2.4 min on 16 vCPUs (AMD EPYC).", "r²SCAN relaxation in a fixed cell, 16 runs (8 k-points): from 22 s (75 atoms, 6 steps) to 55 s (75 atoms, spin-polarised, 8 steps) on 16 vCPUs (AMD EPYC), summing to 9.8 min.", "r²SCAN single point, 37 runs: from 12 s (76 atoms, 8 k-points) to 65 s (75 atoms, 24 k-points, spin-polarised) on 16 vCPUs, summing to 17 min.", "Together these used 7.8 vCPU-hours.", "Its runs, timed or not, include those on the perfect crystal, but not any shared ones behind its element's energy."]}}